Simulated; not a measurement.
{"formula": "MnPO4", "space_group": "C2/c", "property": "magnetic ordering temperature, exchange couplings and magnons", "method": {"name": "r²SCAN+U (U = 1.7 eV on Mn) fit to collinear orders' energies, with a classical Monte Carlo", "program": "The DFT code and UppASD 6.0.2", "known_error": "On oxides and fluorides with a U it was mostly too low, and came within a quarter of the measured ordering temperature for 7 of 9 in our first test but only 1 of 11 in a second, where it gave 0.1 to 2 times the measured one, and it was far too high for a ferromagnetic iodide."}, "notes": ["The couplings are from the energies of collinear orders, with the relaxed crystal held. 16 runs were made, in cells of up to 24 atoms. The k-meshes have 36 to 75 points.", "The Curie–Weiss temperature is much rougher than an ordering temperature, and can have the wrong sign where couplings compete.", "A coupling's neighbours are the number of such pairs that an atom of its first site has, on average.", "With the same couplings, quantum spins S would have mean-field and Curie–Weiss temperatures (S + 1)/S times as large as these classical ones.", "With a U the couplings and magnons may still be too strong. Classical spins order too low, which can hide that in the temperature.", "The remaining notes are on the crystal's structure and ground state.", "In our tests on oxides, the gap in r²SCAN with a U missed measured ones by 0.5 eV on average, and was about as often too wide as too narrow.", "r²SCAN+U can choose the wrong magnetic order, or give one to a crystal that really has none."], "values": {"curie_temperature_K": 37, "mean_field_temperature_K": 46, "curie_weiss_temperature_K": 46, "model_keeps_the_order": true, "magnon_bandwidth_meV": 10, "spin_wave_stiffness_meV_Å2": 22, "exchange_stiffness_pJ_per_m": 0.53, "mean_spins_with_what_they_induce_μB": {"Mn": 4.0}, "chief_couplings": [{"pair": "Mn–Mn", "distance_Å": 3.26, "neighbours": 2, "J_meV": 1.91}, {"pair": "Mn–Mn", "distance_Å": 4.67, "neighbours": 2, "J_meV": 0.32}, {"pair": "Mn–Mn", "distance_Å": 5.28, "neighbours": 2, "J_meV": 0.69}, {"pair": "Mn–Mn", "distance_Å": 5.55, "neighbours": 4, "J_meV": 1.31}, {"pair": "Mn–Mn", "distance_Å": 5.93, "neighbours": 2, "J_meV": 0.35}, {"pair": "Mn–Mn", "distance_Å": 6.53, "neighbours": 2, "J_meV": 0.1}]}, "measured": ["Measured on MnPO4 (phase not stated): Curie-Weiss temperature -53 K."], "structure": {"cell": {"a": 5.284, "b": 7.711, "c": 6.525, "beta": 95.71}, "sites": [["Mn", "4a", 0, 0, 0], ["P", "4e", 0, 0.3463, 0.25], ["O", "8f", 0.0032, 0.2389, 0.0546], ["O", "8f", 0.2401, 0.4643, 0.2676]], "relaxed_in": "r²SCAN+U (U = 1.7 eV on Mn)", "starting_structure": "a calculated one from the Alexandria database"}, "ground_state": {"method": "r²SCAN+U", "program": "dft", "energy_above_hull_meV_per_atom": 0, "magnetic_order": "ferromagnetic"}, "notes_on_the_results": {"notes": ["They are fitted to E = −Σ J e·e over pairs of unit vectors, so a positive J favours parallel spins. There are 7 couplings, out to 6.5 Å, which take in those of longer bonds. Of the couplings, 1 is too small to tell from none, and taken as none. The fit has no separate term for 2 bonds within that reach, the shortest at 5.85 Å, so their couplings are either missing or taken in by others. The fit misses the energies by 0.03 meV per spin, where those energies span 9.8 meV per spin.", "All of one atom's couplings add up to: Mn +12.0 meV.", "In the model this order is stable against every small turn, so no spiral, canting or other order lies lower.", "The magnons are from linear spin-wave theory without anisotropy. Their stiffness is the geometric mean of three principal values that run from 13 to 37 meV Å².", "The remaining notes are on the crystal's structure and ground state.", "The gap depends on the magnetic order: on the k-points of the final runs in r²SCAN+U, an order with opposed spins at +5.0 meV per Mn has a gap about 0.4 eV wider than the given order's."]}, "run_times": {"this_property": ["r²SCAN+U single point, 7 runs (spin-polarised): from 10 s (12 atoms, 75 k-points) to 25 s (24 atoms, 36 k-points) on 4 vCPUs (AMD EPYC), summing to 2.0 min.", "r²SCAN+U single point, 9 runs (24 atoms, spin-polarised): from 8 s to 13 s (both of those: 45 k-points) on 16 vCPUs (AMD EPYC), summing to 91 s.", "UppASD, classical Heisenberg Monte Carlo temperature scan with the model's ground state and spin waves (2 spins and 14 couplings per cell, supercells of some thousands of spins): 15 s on 16 vCPUs (Intel Xeon).", "Together these used 36 vCPU-minutes."]}}